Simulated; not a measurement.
{"material": "amorphous SiO₂/largely crystalline HfO₂ with an oxide layer of 75% Y and 25% Li", "family": "dipole layers between amorphous silica and largely crystalline hafnia", "design": {"dopant": "Li", "codopant": "Y", "share": 75}, "added_cations_1e14_per_cm2": {"Li": 1.81, "Y": 5.44}, "method": "Learned potentials made this structure. NEP89 quenched the two films, and PET-MAD relaxed them, and then, with every mass set to 25 u, melted the middle of the stack at 5000 K, held it at 3200 K for 4.5 ps, cooled it to 1400 K in 9 ps and then to 100 K, and relaxed it. r²SCAN at 500 eV (PAW, Γ point, dipole correction) then relaxed it for up to 12 steps, towards 0.12 eV/Å. Atoms tagged 0 stayed where the potentials put them, and those tagged 2 moved as one body. The undoped stacks' and crystalline oxides' values were calculated beforehand in the DFT code, with the same PAW files. A threshold shift is the vacuum step of a blank, which is the same stack with a layer of HfO₂, less this stack's.", "check_against_measurements": "This method missed its check: for six elements, differences between mean shifts were 0.32 V off, where 0.25 was allowed and predicting no change gives 0.44. That supports a large change's direction, and not its size. The other quantities are unchecked. No measured shift was compared for Li. Measured with Y alone, in other stacks: −0.14 V for 0.1 nm of its oxide, and −0.22 V for 0.7 nm (Zheng et al., IEEE Transactions on Electron Devices, 2022).", "limits": "There is no silicon channel, gate metal or fixed charge, and the layer was put at the interface by hand. The potentials have no explicit long-range electrostatics. PET-MAD's energies favour large dipoles more than r²SCAN's do, so it probably exaggerates differences between layers. The slab's free faces can set its gap. The melt's height is fixed by an assumed volume for each oxide, which the added thickness mostly repeats.", "note": "This is one small glass. Its step scatters from glass to glass by 0.6 to 1.2 V, depending on the layer, so only the mean of many is a prediction. A state's shares are as the DFT code divides it among the atoms, and another division would give other shares.", "zero_of_the_shifts": "The blank only adds HfO₂ to HfO₂, which should shift nothing, yet its vacuum step lies 0.26 ± 0.05 V from that of the stack with no layer, for an unknown cause. So the zero of these shifts is unsure by about that much, and those from the blank were mostly more negative than the measured ones.", "threshold_shift_of_all_cells_V": {"mean": -0.529, "standard_error": 0.073, "cells": 128, "mean_from_the_stack_with_no_layer": -0.265}, "r2SCAN": {"vacuum_step_hafnia_less_silica_eV": 0.861, "slab_gap_eV": 3.045, "highest_filled_state_shares": {"O": 0.96, "Si": 0.0, "Hf": 0.04, "Y": 0.0, "Li": 0.0}, "lowest_empty_state_shares": {"O": 0.67, "Si": 0.18, "Hf": 0.05, "Y": 0.09, "Li": 0.01}, "threshold_shift_V": -1.745, "largest_force_left_eV_per_angstrom": 0.093, "dopants": {"Li": {"effective_coordination_number": 2.34, "oxygen_bond_angstrom": 1.966, "share_of_its_oxygens_on_Si": 0.0, "share_of_its_oxygens_on_Hf": 1.0}, "Y": {"effective_coordination_number": 4.83, "oxygen_bond_angstrom": 2.222, "share_of_its_oxygens_on_Si": 0.19, "share_of_its_oxygens_on_Hf": 0.76}}, "Si_O_Si_bridges": 47, "oxygens_on_one_Si": 3, "O_O_bonds": 0}, "structure_from_the_learned_potentials": {"cell_angstrom": [10.5, 10.5, 29.0], "elements": "O Si O O O O Si O O O Si O O Si O O Si Si Si O O Si O O O Si Si O Si O O O Si O O Si Si O O Si O Si O Si O O O O Si Si O O Si O O Si O O Si O O O O O O O Si O O O Si O O O Hf O O O O O Hf O O Hf O O Hf O O O Hf O O O Hf O O O Hf O Hf O O O O O O O O O O O Hf O O Hf Hf Hf O O Hf O O Hf Hf Hf Hf Hf Hf Hf O O O Hf Hf Hf O O O O O O Hf O Y O O Y Y O Li Li O O Y O Y O O Y O O", "tags": "010010001011001101110100101100110100100110001000000100100001011101101111112212221112112212212112212111222112122222112122222121222111111121111212111111111111111111", "positions_angstrom": [[7.891, 5.193, 6.459], [9.184, 1.832, 10.901], [6.822, 0.282, 8.189], [1.609, 0.13, 8.139], [2.104, 1.409, 10.317], [0.536, 1.276, 6.018], [8.693, 3.921, 7.123], [8.406, 7.182, 8.16], [3.438, 8.874, 12.037], [0.491, 7.145, 8.053], [8.963, 4.729, 10.202], [7.832, 1.802, 9.983], [2.058, 3.404, 5.509], [9.74, 7.282, 9.099], [9.736, 6.172, 10.273], [7.014, 8.847, 10.078], [4.563, 2.6, 8.398], [2.23, 7.907, 11.521], [3.768, 3.987, 10.882], [7.426, 4.98, 10.736], [5.439, 8.671, 7.892], [9.831, 9.23, 11.24], [3.94, 5.146, 5.37], [1.858, 6.798, 5.78], [2.981, 5.062, 9.989], [4.308, 0.776, 6.069], [6.049, 5.797, 10.982], [2.185, 6.649, 12.478], [6.03, 9.64, 9.043], [7.02, 7.79, 5.986], [5.941, 9.538, 12.395], [3.884, 0.853, 12.185], [7.302, 1.797, 8.455], [0.795, 8.766, 11.861], [4.41, 7.724, 5.624], [0.564, 7.515, 6.456], [7.014, 8.509, 11.663], [9.622, 7.086, 5.828], [4.414, 2.258, 5.32], [2.495, 1.636, 11.863], [9.661, 0.278, 11.558], [1.221, 1.483, 8.942], [6.127, 2.892, 8.495], [3.434, 6.524, 6.106], [5.043, 4.677, 11.671], [3.928, 3.719, 7.443], [5.436, 10.142, 5.712], [4.317, 1.161, 7.661], [8.194, 6.815, 6.58], [3.628, 3.622, 5.854], [8.135, 2.38, 7.171], [5.612, 5.03, 14.554], [0.884, 2.815, 6.438], [3.536, 6.479, 7.716], [10.218, 1.58, 9.528], [1.424, 10.497, 6.518], [8.848, 4.271, 8.684], [2.868, 0.084, 5.781], [5.616, 8.594, 6.275], [9.821, 3.61, 10.996], [0.703, 9.109, 6.199], [6.434, 7.022, 11.97], [2.939, 3.264, 12.087], [4.848, 10.142, 10.05], [10.112, 3.799, 6.35], [4.158, 2.762, 9.935], [3.564, 6.426, 9.309], [1.507, 2.741, 7.954], [5.156, 6.426, 9.773], [9.817, 8.763, 9.719], [4.531, 9.999, 11.636], [2.63, 7.597, 9.971], [9.285, 8.822, 15.227], [1.986, 5.149, 18.118], [10.208, 0.682, 22.15], [8.46, 10.066, 21.863], [7.607, 8.692, 18.454], [6.708, 9.744, 23.675], [8.459, 7.342, 21.671], [8.456, 2.093, 21.664], [1.578, 4.439, 16.338], [8.525, 2.233, 12.42], [9.968, 8.701, 19.525], [4.957, 8.597, 23.252], [8.736, 6.349, 17.515], [3.316, 5.658, 15.409], [1.457, 8.598, 23.256], [1.457, 4.82, 21.866], [3.412, 3.206, 16.106], [4.957, 10.067, 21.861], [8.457, 3.344, 23.25], [6.807, 6.324, 19.99], [8.458, 4.818, 21.864], [10.216, 5.972, 19.999], [8.611, 7.021, 19.311], [3.209, 2.051, 23.62], [3.212, 7.302, 23.628], [0.667, 6.188, 15.678], [6.708, 5.931, 22.155], [4.118, 0.241, 17.174], [2.778, 9.393, 16.882], [1.298, 1.381, 12.879], [4.955, 4.819, 21.864], [6.704, 7.303, 23.623], [6.707, 2.052, 23.618], [10.206, 0.724, 19.998], [6.705, 0.398, 20.008], [4.954, 7.344, 21.668], [4.038, 8.128, 15.639], [4.955, 2.093, 21.664], [10.204, 2.05, 23.623], [1.457, 10.068, 21.863], [3.207, 0.682, 22.149], [1.454, 7.346, 21.674], [8.633, 0.462, 17.564], [9.066, 2.148, 16.517], [8.459, 8.596, 23.254], [3.77, 3.922, 14.297], [3.206, 9.744, 23.676], [1.454, 2.095, 21.666], [4.956, 3.344, 23.25], [10.209, 9.743, 23.679], [10.205, 7.301, 23.632], [1.209, 10.012, 19.474], [10.207, 5.934, 22.158], [8.512, 10.252, 19.471], [1.456, 3.346, 23.252], [6.709, 0.68, 22.148], [3.206, 5.934, 22.156], [5.17, 6.444, 15.947], [3.358, 6.165, 20.079], [4.782, 8.924, 18.845], [5.233, 2.254, 18.344], [7.753, 9.225, 16.449], [5.041, 7.13, 19.493], [4.827, 0.507, 19.174], [6.707, 4.492, 23.678], [6.494, 10.424, 15.654], [3.012, 0.412, 19.997], [10.405, 3.511, 16.839], [7.36, 2.81, 15.859], [10.207, 4.491, 23.68], [1.535, 6.517, 19.382], [3.205, 4.492, 23.68], [9.021, 6.417, 15.449], [6.843, 7.57, 15.628], [8.87, 4.679, 14.092], [7.075, 3.432, 13.744], [2.158, 7.216, 14.553], [1.683, 3.992, 14.282], [5.494, 9.177, 14.706], [4.496, 4.015, 18.415], [1.749, 9.339, 15.115], [8.586, 8.555, 12.111], [5.308, 1.8, 16.212], [2.042, 8.239, 18.475], [0.121, 10.27, 14.087], [5.07, 5.942, 17.826], [5.105, 2.469, 14.072], [10.387, 3.315, 13.333], [1.347, 0.095, 17.644], [9.855, 1.584, 14.846]]}, "structure_after_r2SCAN": {"cell_angstrom": [10.5, 10.5, 29.0], "elements": "O Si O O O O Si O O O Si O O Si O O Si Si Si O O Si O O O Si Si O Si O O O Si O O Si Si O O Si O Si O Si O O O O Si Si O O Si O O Si O O Si O O O O O O O Si O O O Si O O O Hf O O O O O Hf O O Hf O O Hf O O O Hf O O O Hf O O O Hf O Hf O O O O O O O O O O O Hf O O Hf Hf Hf O O Hf O O Hf Hf Hf Hf Hf Hf Hf O O O Hf Hf Hf O O O O O O Hf O Y O O Y Y O Li Li O O Y O Y O O Y O O", "tags": "010010001011001101110100101100110100100110001000000100100001011101101111112212221112112212212112212111222112122222112122222121222111111121111212111111111111111111", "positions_angstrom": [[7.891, 5.193, 6.459], [9.218, 1.858, 10.924], [6.822, 0.282, 8.189], [1.609, 0.13, 8.139], [2.172, 1.397, 10.26], [0.536, 1.276, 6.018], [8.693, 3.921, 7.123], [8.406, 7.182, 8.16], [3.466, 8.923, 12.044], [0.491, 7.145, 8.053], [8.977, 4.732, 10.206], [7.863, 1.82, 9.979], [2.058, 3.404, 5.509], [9.74, 7.282, 9.099], [9.74, 6.178, 10.265], [7.026, 8.848, 10.057], [4.563, 2.6, 8.398], [2.267, 7.955, 11.477], [3.759, 4.046, 10.868], [7.438, 4.986, 10.748], [5.439, 8.671, 7.892], [9.852, 9.243, 11.232], [3.94, 5.146, 5.37], [1.858, 6.798, 5.78], [2.972, 5.114, 9.967], [4.308, 0.776, 6.069], [6.064, 5.817, 10.982], [2.24, 6.693, 12.422], [6.03, 9.64, 9.043], [7.02, 7.79, 5.986], [5.991, 9.593, 12.371], [3.936, 0.92, 12.167], [7.302, 1.797, 8.455], [0.837, 8.796, 11.803], [4.41, 7.724, 5.624], [0.564, 7.515, 6.456], [7.039, 8.535, 11.65], [9.622, 7.086, 5.828], [4.414, 2.258, 5.32], [2.543, 1.684, 11.803], [9.658, 0.287, 11.533], [1.221, 1.483, 8.942], [6.127, 2.892, 8.495], [3.434, 6.524, 6.106], [5.019, 4.742, 11.671], [3.928, 3.719, 7.443], [5.436, 10.142, 5.712], [4.317, 1.161, 7.661], [8.194, 6.815, 6.58], [3.628, 3.622, 5.854], [8.135, 2.38, 7.171], [5.868, 5.188, 14.556], [0.884, 2.815, 6.438], [3.536, 6.479, 7.716], [10.239, 1.592, 9.536], [1.424, 10.497, 6.518], [8.848, 4.271, 8.684], [2.868, 0.084, 5.781], [5.616, 8.594, 6.275], [9.875, 3.633, 10.958], [0.703, 9.109, 6.199], [6.431, 7.058, 11.953], [2.896, 3.312, 12.016], [4.854, 10.155, 10.045], [10.112, 3.799, 6.35], [4.178, 2.822, 9.928], [3.598, 6.461, 9.305], [1.507, 2.741, 7.954], [5.195, 6.422, 9.739], [9.817, 8.766, 9.707], [4.568, 10.046, 11.645], [2.704, 7.676, 9.929], [9.502, 8.972, 15.191], [2.223, 5.667, 17.984], [10.585, 0.978, 22.121], [8.837, 10.362, 21.834], [7.985, 8.934, 18.509], [7.085, 10.04, 23.646], [8.836, 7.638, 21.642], [8.832, 2.388, 21.635], [1.802, 4.739, 16.327], [8.66, 2.287, 12.451], [10.4, 8.949, 19.503], [5.334, 8.892, 23.223], [9.082, 6.689, 17.455], [3.528, 5.901, 15.258], [1.834, 8.894, 23.227], [1.833, 5.116, 21.837], [3.751, 3.519, 16.21], [5.334, 10.363, 21.832], [8.834, 3.639, 23.221], [7.184, 6.547, 19.95], [8.835, 5.113, 21.834], [10.585, 6.235, 19.971], [8.983, 7.264, 19.303], [3.585, 2.347, 23.59], [3.589, 7.598, 23.599], [0.891, 6.389, 15.477], [7.084, 6.227, 22.126], [4.433, 0.412, 17.176], [2.99, 9.698, 16.797], [1.32, 1.44, 12.776], [5.332, 5.115, 21.835], [7.081, 7.599, 23.594], [7.083, 2.347, 23.588], [10.563, 1.013, 19.964], [7.106, 0.7, 19.985], [5.33, 7.64, 21.639], [4.246, 8.354, 15.614], [5.332, 2.389, 21.634], [10.581, 2.346, 23.593], [1.834, 10.364, 21.834], [3.584, 0.978, 22.12], [1.831, 7.642, 21.644], [8.977, 0.662, 17.542], [9.344, 2.397, 16.572], [8.836, 8.892, 23.225], [4.002, 4.072, 14.355], [3.583, 10.04, 23.647], [1.831, 2.391, 21.637], [5.333, 3.639, 23.22], [10.586, 10.038, 23.65], [10.582, 7.596, 23.603], [1.585, 10.346, 19.45], [10.584, 6.229, 22.128], [8.89, 10.494, 19.487], [1.832, 3.642, 23.223], [7.086, 0.976, 22.119], [3.583, 6.23, 22.127], [5.376, 6.646, 15.907], [3.689, 6.444, 20.037], [5.284, 9.161, 18.908], [5.594, 2.453, 18.338], [8.045, 9.396, 16.503], [5.414, 7.346, 19.478], [5.211, 0.703, 19.19], [7.083, 4.788, 23.648], [6.815, 10.625, 15.716], [3.386, 0.692, 19.966], [10.646, 3.808, 16.858], [7.637, 3.022, 15.886], [10.583, 4.787, 23.65], [1.873, 6.915, 19.396], [3.582, 4.788, 23.65], [9.239, 6.603, 15.384], [7.037, 7.799, 15.628], [9.105, 4.838, 14.009], [7.306, 3.571, 13.79], [2.4, 7.496, 14.453], [1.931, 3.988, 14.349], [5.787, 9.338, 14.862], [4.882, 4.216, 18.387], [1.942, 9.601, 15.033], [8.608, 8.544, 12.086], [5.599, 1.997, 16.249], [2.443, 8.608, 18.448], [0.228, 10.47, 14.121], [5.363, 6.173, 17.778], [5.314, 2.613, 14.079], [10.623, 3.469, 13.316], [1.636, 0.427, 17.598], [10.092, 1.839, 14.881]]}, "run_times": ["melt and quench of 2 cells with the learned potential PET-MAD, 64 runs (162 atoms): 1,920 to 5,790 s each on 4 vCPUs (AMD EPYC, Intel Xeon).", "r²SCAN relaxation, 128 runs (162 atoms): 92 to 1,271 s each on 16 vCPUs (AMD EPYC, Intel Xeon).", "HSE06 single point, 4 runs (162 atoms): 438 to 804 s each on 16 vCPUs (AMD EPYC, Intel Xeon)."]}